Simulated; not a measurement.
{"formula": "GdVO4", "space_group": "I4_1/amd", "property": "the elastic constants, and the bulk, shear and Young's moduli", "method": {"name": "small strains, starting from the crystal as relaxed in r²SCAN+D4", "program": "our DFT code", "run_in": "r²SCAN+D4", "as_run": ["Our DFT code strained the relaxed crystal, in r²SCAN+D4."], "in_general": "The cell is strained slightly along each independent direction, its atoms are relaxed, and the elastic constants are read from the stresses, in the ground state's own method and magnetic order. The moduli are Hill's means for a dense polycrystal at 0 K. They say how a perfect crystal gives at first, and nothing of when it yields or breaks. Our DFT code, VASP or ABINIT gives the forces and stresses, and our own scripts fit the constants to them. Outside our DFT code they also relax the atoms, and they correct VASP's stress for its cutoff."}, "notes": ["Our DFT code strained the relaxed crystal, in r²SCAN+D4."], "caution": "Some of these results are doubtful; see the notes after them.", "structure": {"origin_choice": 2, "cell": {"a": 7.193, "c": 6.332}, "sites": [["Gd", "4a", 0, 0.75, 0.125], ["V", "4b", 0, 0.25, 0.375], ["O", "16h", 0, 0.0673, 0.2032]], "relaxed_in": "r²SCAN+D4", "starting_structure": "a measured one from the Crystallography Open Database"}, "values": {"bulk_modulus_in_GPa": 137, "shear_modulus_in_GPa": 49, "Young's_modulus_in_GPa": 131}, "notes_on_the_results": {"notes": ["Elastic constants in GPa (atoms relaxed under strains of about 1%, x along a and y in the plane of a and b): C₁₁ = 248, C₁₂ = 46.8, C₁₃ = 86.6, C₃₃ = 317, C₄₄ = 46.3, C₆₆ = 14.0.", "A polycrystal, by Hill's mean: bulk modulus 137 GPa, shear modulus 48.9 GPa, Young's modulus 131 GPa, Poisson's ratio 0.34. The crystal is so anisotropic that the mean is only a rough guide, since Reuss's and Voigt's bounds put the shear modulus between 36.9 and 60.8 GPa.", "A scan of these strained cells with the program dftd4 found no sharp step in D4."]}, "run_times": {"this_calculation": ["Our DFT code, r²SCAN+D4 relaxation in a fixed cell for the elastic constants, 5 runs (12 atoms, 5×5×5 k-mesh, spin-polarised): from 10 s (1 step) to 55 s (5 steps) on 16 vCPUs, summing to 2.8 min.", "dftd4, D4 dispersion coefficients under strain (12 atoms): 1 s on 4 vCPUs (Intel Xeon).", "Together these used 44 vCPU-minutes."]}}